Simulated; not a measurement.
{"formula": "C12H12F6N2O4Si", "space_group": "P2_1/c", "property": "relaxed structure and formation energy", "method": {"name": "r²SCAN+rVV10", "program": "dft", "known_error": "On molecular and organic crystals with hydrogen in our tests, none with a Hubbard U, it put 14 formation energies 0.1 eV per atom below their measured enthalpies, and made volumes 5% too small, on average. Its competing phases and elements may have used any of our builds. Put on one zero, their energies agreed within 0.13 meV per atom in nine of ten, but about one magnetic run in fifty ended in another state."}, "notes": ["The hull is built from a list of measured and predicted phases of these elements, in the same method. Most of those were relaxed by a learned potential and then loosely by DFT, which in a few left the potential's cell as it was.", "The formation energy leaves out zero-point energy, which matters with so much hydrogen, and in our tests those of compounds rich in N–H bonds lay 0.06 to 0.19 eV per atom below their measured enthalpies.", "The cohesive energy is relative to free atoms, and not to free molecules.", "An organic compound can lie far above the hull and still keep, since its bonds change only over high barriers.", "The groups are judged by their atoms' distances, and leave out bonds to metals.", "A label such as H1 counts that element's sites, in the structure's order.", "Our list of phases has no other structure of this formula, so none was compared.", "In a crystal of molecules, the gap in r²SCAN+rVV10 was typically 35 to 45% narrower than by G₀W₀ in our tests."], "structure": {"cell": {"a": 9.161, "b": 7.715, "c": 12.83, "beta": 131.4}, "sites": [["N", "4e", 0.2538, 0.1834, 0.3582], ["H", "4e", 0.1201, 0.1425, 0.2663], ["H", "4e", 0.1558, 0.648, 0.0744], ["H", "4e", 0.237, 0.6958, 0.3109], ["H", "4e", 0.2968, 0.1777, 0.7442], ["H", "4e", 0.3618, 0.5923, 0.5414], ["H", "4e", 0.4489, 0.6173, 0.7997], ["Si", "2a", 0, 0, 0], ["C", "4e", 0.1773, 0.0033, 0.4675], ["C", "4e", 0.3156, 0.1242, 0.4801], ["C", "4e", 0.3628, 0.2168, 0.848], ["C", "4e", 0.3828, 0.7293, 0.4051], ["C", "4e", 0.4514, 0.6713, 0.5332], ["C", "4e", 0.499, 0.1681, 0.6022], ["O", "4e", 0.0235, 0.5351, 0.8548], ["O", "4e", 0.2453, 0.5566, 0.0885], ["F", "4e", 0.0424, 0.701, 0.5735], ["F", "4e", 0.0428, 0.5813, 0.3997], ["F", "4e", 0.2374, 0.0483, 0.1229]], "relaxed_in": "r²SCAN+rVV10", "before_relaxation": {"source": "a measured one from the Crystallography Open Database", "space_group": "P2_1/c", "cell": {"a": 9.357, "b": 7.872, "c": 13.322, "beta": 132.64}, "sites": [["N", "4e", 0.2548, 0.1751, 0.3571], ["H", "4e", 0.14, 0.1444, 0.2799], ["H", "4e", 0.1511, 0.6209, 0.0616], ["H", "4e", 0.2668, 0.6979, 0.3212], ["H", "4e", 0.3227, 0.1924, 0.7671], ["H", "4e", 0.3697, 0.6104, 0.529], ["H", "4e", 0.4717, 0.633, 0.8185], ["Si", "2a", 0, 0, 0], ["C", "4e", 0.168, 0.0042, 0.4579], ["C", "4e", 0.3097, 0.1222, 0.475], ["C", "4e", 0.3671, 0.2277, 0.8524], ["C", "4e", 0.3911, 0.7308, 0.4045], ["C", "4e", 0.4516, 0.6788, 0.5272], ["C", "4e", 0.4882, 0.1686, 0.5976], ["O", "4e", 0.0156, 0.5308, 0.8466], ["O", "4e", 0.2349, 0.555, 0.0753], ["F", "4e", 0.0341, 0.7018, 0.5581], ["F", "4e", 0.0352, 0.5659, 0.3977], ["F", "4e", 0.2371, 0.036, 0.1229]]}}, "values": {"formation_energy_eV_per_atom": -0.924, "energy_above_hull_meV_per_atom": 172, "cohesive_energy_eV_per_atom": 5.02, "band_gap_eV": 3.55, "gap_is_direct": false, "least_direct_gap_eV": 3.57, "density_g_per_cm3": 1.91, "volume_Å3_per_atom": 9.19, "magnetic_order": "none", "covalent_groups_of_non_metals_per_formula_unit": {"C6H6NO2": 2, "SiF6": 1}, "dimensions_of_bonding": 0, "is_polar": false, "nearest_neighbours_Å": {"H–O": 1.0, "N–H": 1.04, "H–C": 1.08, "C–O": 1.21, "N–C": 1.33, "H–F": 1.56, "Si–F": 1.68}, "neighbours": {"N": "1 H at 1.04 Å and 2 C at 1.33 and 1.34 Å (C–N–C 123°)", "H1": "1 N at 1.04 Å, facing 1 F at 1.67 Å (N–H···F 157°)", "H2": "1 O at 1.00 Å, facing 1 F at 1.56 Å (O–H···F 172°)", "H3, H4, H5 and H6": "1 C at 1.08 Å", "Si": "6 F (2 at 1.68, 2 at 1.69 and 2 at 1.72 Å) [SiF₆ octahedron]", "C1": "2 O at 1.21 and 1.32 Å (126° apart) and 1 C at 1.49 Å", "C2": "1 N at 1.34 Å and 2 C at 1.38 and 1.49 Å", "C3": "1 H at 1.08 Å, 1 N at 1.33 Å and 1 C at 1.38 Å (N–C–C 120°)", "C4, C5 and C6": "1 H at 1.08 Å and 2 C at 1.38 to 1.39 Å (C–C–C 119 to 120°)", "O1": "1 C at 1.21 Å", "O2": "1 H at 1.00 Å and 1 C at 1.32 Å", "F1 and F2": "1 H at 1.56 to 1.67 Å (bonded to another atom) and 1 Si at 1.69 to 1.72 Å", "F3": "1 Si at 1.68 Å"}, "lowest_mixture_of_other_formulas": [{"formula": "(NH4)2SiF6", "space_group": "P6_3mc", "share_of_atoms": 0.46, "formation_energy_eV_per_atom": -1.766, "structure_is_from": "the Materials Project"}, {"formula": "C", "share_of_atoms": 0.297}, {"formula": "H2O", "space_group": "R-3", "share_of_atoms": 0.162, "formation_energy_eV_per_atom": -1.067, "structure_is_from": "the Materials Project"}, {"formula": "CO2", "space_group": "Pa-3", "share_of_atoms": 0.081, "formation_energy_eV_per_atom": -1.384, "structure_is_from": "the Materials Project"}], "energy_above_that_mixture_meV_per_atom": 172}, "measured": ["Measured at 173 K: a = 9.357 Å, b = 7.872 Å, c = 13.322 Å and β = 132.64° (Gelmboldt et al., Acta Crystallographica C, 2007; COD 2016152). The relaxed volume is 5.8% smaller. In the measured cell, the relaxed fractional coordinates put every atom but H within 0.17 Å of its measured place, and every H within 0.27 Å. A measured place of H is often rough, above all where it was found with X-rays, which hardly see H and put it too near the atom that it is bonded to."], "notes_on_the_results": {"notes": ["DFT reaches this structure both by itself and after a learned potential has taken the relaxation's first steps. No distortion of lower symmetry was looked for, except any that an order of spins or orbitals brings, so the crystal may be unstable against one.", "Its volume ends 6% smaller than in the measured structure from which it began. The calculation leaves out thermal and zero-point expansion.", "The strongest bonds, judged by their lengths, form separate C₆H₆O₂N and SiF₆ groups, and the shortest contact between those is H–F at 1.56 Å. Between atoms other than H it is O–F at 2.55 Å.", "The formation energy is relative to N₂ molecules, H₂ molecules, diamond Si, graphite, O₂ molecules and F₂ molecules.", "No moments survive from a start with parallel spins.", "The band gap is indirect, from Γ to the zone-boundary point k = (0.5, 0, 0). The least direct gap lies at a point near k = (0.44, 0.03, −0.85). Here k is in the reciprocal axes of the conventional cell."]}, "run_times": {"relaxation_and_ground_state": ["The learned potential PET-MAD, first guess at the structure, which DFT may not use (74 atoms): 36 s on 4 vCPUs (Intel Xeon).", "r²SCAN+rVV10 single point, 2 runs (74 atoms, spin-polarised): 10 s (18 k-points) and 12 s (3×3×3 k-mesh) on 16 vCPUs (AMD EPYC).", "r²SCAN+rVV10 relaxation, 4 runs (74 atoms): from 15 s (75 k-points, 2 steps) to 90 s (3×3×3 k-mesh, 13 steps) on 16 vCPUs, summing to 2.5 min.", "r²SCAN+rVV10 single point with band energies, 3 runs (74 atoms, 3×3×3 k-mesh): from 11 s to 55 s (both of those: bands at 35 k-points) on 16 vCPUs, summing to 82 s.", "Together these used 71 vCPU-minutes."]}}